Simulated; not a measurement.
{"formula": "MgTiPt", "space_group": "P-3m1", "property": "plasma frequency and Fermi velocity", "method": {"name": "r²SCAN", "program": "The DFT code and BoltzTraP2 26.3.1", "known_error": "In our tests on 28 metals, its plasma frequencies missed the measured ones by 13% in the median and were mostly too high, most of all in the magnets Fe and FeSn, at 1.7 and 2.6 times the measured."}, "notes": ["BoltzTraP2 interpolated the bands from 1661 irreducible k-points. The sums over the Fermi surface are at 300 K, without spin–orbit coupling. The plasma frequency is Drude's, unscreened. All electrons are taken to have one mean free path λ, which isn't calculated. Correlations that make electrons heavier are left out."], "structure": {"cell": {"a": 4.517, "c": 5.663}, "sites": [["Mg", "1a", 0, 0, 0], ["Mg", "1b", 0, 0, 0.5], ["Ti", "2d", "1/3", "2/3", 0.2053], ["Pt", "2d", "1/3", "2/3", 0.7449]], "relaxed_in": "r²SCAN", "starting_structure": "a calculated one from the Open Quantum Materials Database"}, "values": {"plasma_frequency_eV": 2.99, "rms_fermi_velocity_1e5_m_per_s": 3.25, "resistivity_times_mean_free_path_1e-16_ohm_m2": 18.8, "lowest_plasma_frequency_eV": 2.38, "highest_plasma_frequency_eV": 3.26, "resistivity_times_mean_free_path_along_best_axis_1e-16_ohm_m2": 16.0, "resistivity_times_mean_free_path_along_worst_axis_1e-16_ohm_m2": 28.9}, "ground_state": {"method": "r²SCAN", "program": "dft", "energy_above_hull_meV_per_atom": 34, "magnetic_order": "none"}, "notes_on_the_results": {"notes": ["The plasma frequency is 3.26 eV in the ab plane and 2.38 along c, with a root mean square of 2.99. On their own k-mesh, these sums have 0.54 states per eV and atom at the Fermi level.", "The resistivity times λ is 16.0 × 10⁻¹⁶ Ω m² in the ab plane and 28.9 along c, with a harmonic mean of 18.8."]}, "run_times": {"this_property": ["r²SCAN single point with band energies, 5 runs (6 atoms, 525 k-points): from 8 s (bands at 94 k-points) to 18 s (bands at 320 k-points) on 4 vCPUs (AMD EPYC), summing to 66 s.", "r²SCAN single point with band energies, 2 runs (6 atoms, 525 k-points): 10 s (bands at 606 k-points) and 15 s (bands at 1,661 k-points) on 16 vCPUs (AMD EPYC).", "BoltzTraP2, band interpolation and Boltzmann transport, 4 runs (6 atoms): from 5 s (4 bands, 94 irreducible k-points) to 14 s (5 bands, 1,661 irreducible k-points) on 4 vCPUs (Intel Xeon), summing to 30 s.", "Together these used 13 vCPU-minutes."]}}